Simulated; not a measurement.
{"formula": "SmCr4Al8", "space_group": "I4/mmm", "property": "plasma frequency and Fermi velocity", "method": {"name": "r²SCAN", "program": "Our DFT code and BoltzTraP2 26.3.1", "known_error": "In our tests on 28 metals, its plasma frequencies missed the measured ones by 13% in the median and were mostly too high, most of all in the magnets Fe and FeSn, at 1.7 and 2.6 times the measured."}, "notes": ["BoltzTraP2 interpolated the bands from 343 irreducible k-points. The sums over the Fermi surface are at 300 K, without spin–orbit coupling. The plasma frequency is Drude's, unscreened. All electrons are taken to have one mean free path λ, which isn't calculated. Correlations that make electrons heavier are left out.", "These are the figures of the magnetic order that is given, and can change much with that order.", "The remaining notes are on the crystal's structure and ground state.", "Sm is calculated as trivalent, with its 4f electrons held in the core, so their moment and levels are left out. Its PAW file is pslibrary's, regenerated with an added f projector that was set by agreement with VASP.", "r²SCAN can give a metal moments that are too large, or that the real one lacks, and can choose the wrong order."], "structure": {"cell": {"a": 9.058, "c": 5.201}, "sites": [["Sm", "2a", 0, 0, 0], ["Cr", "8f", 0.25, 0.25, 0.25], ["Al", "8i", 0.3497, 0, 0], ["Al", "8j", 0.2734, 0.5, 0]], "relaxed_in": "r²SCAN", "starting_structure": "a calculated one from the Materials Project"}, "values": {"plasma_frequency_eV": 2.1, "rms_fermi_velocity_1e5_m_per_s": 3.31, "resistivity_times_mean_free_path_1e-16_ohm_m2": 38.1, "lowest_plasma_frequency_eV": 1.62, "highest_plasma_frequency_eV": 2.3, "resistivity_times_mean_free_path_along_best_axis_1e-16_ohm_m2": 32.3, "resistivity_times_mean_free_path_along_worst_axis_1e-16_ohm_m2": 59.7}, "ground_state": {"method": "r²SCAN", "program": "our DFT code", "energy_above_hull_meV_per_atom": 0, "magnetic_order_without_4f_moments": "antiferromagnetic"}, "notes_on_the_results": {"notes": ["The plasma frequency is 2.30 eV in the ab plane and 1.62 along c, with a root mean square of 2.10. On their own k-mesh, these sums have 0.25 states per eV and atom at the Fermi level.", "The resistivity times λ is 32.3 × 10⁻¹⁶ Ω m² in the ab plane and 59.7 along c, with a harmonic mean of 38.1."]}, "run_times": {"this_property": ["Our DFT code, r²SCAN single point with band energies, 7 runs (26 atoms, 250 k-points, spin-polarised): from 27 s (bands at 30 k-points) to 1.8 min (bands at 343 k-points) on 16 vCPUs (AMD EPYC), summing to 7.9 min.", "BoltzTraP2, band interpolation and Boltzmann transport, 4 runs (26 atoms, 14 bands): from 4 s (30 irreducible k-points) to 4 s (343 irreducible k-points) on 4 vCPUs (AMD EPYC), summing to 16 s.", "Together these used 2.1 vCPU-hours."]}}